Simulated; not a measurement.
{"formula": "La5O4(TeO3)2Cl3", "space_group": "C2/m", "property": "refractive index and optical absorption", "method": {"name": "r²SCAN by independent particles, moved to HSE06's gap, without excitons, local fields, phonons or spin–orbit coupling", "program": "dft", "known_error": "In our tests on 54 crystals with direct gaps over 1.2 eV, it missed the refractive index measured below the gap by 3% on average, while Abbe numbers were about a quarter too high, and absorption near the edge was often only half the measured."}, "notes": ["If p, d or f levels of Te form a band edge, spin–orbit coupling mixes them, which can brighten a weak or forbidden transition, though not one that parity forbids, and can shrink the spread between polarisations. r²SCAN misplaces the f levels of La, so the transitions from or to them are unreliable.", "Coordinates of k are in the reciprocal axes of the conventional cell.", "The remaining notes are on the crystal's structure and ground state.", "The gap in r²SCAN is typically 20 to 30% too narrow, by our tests."], "values": {"refractive_index_at_long_wavelengths": 1.93, "electronic_permittivity": 3.73, "refractive_index_at_589_nm": 1.97, "refractive_index_at_589_nm_by_polarisation": {"at 21° from c": 1.92, "along b": 1.97, "at 19° from a": 2.02}, "birefringence_at_long_wavelengths": 0.086, "birefringence_at_589_nm": 0.094, "abbe_number": 35, "onset_of_direct_absorption_at_1_per_μm_eV": 5.18, "onset_above_band_gap_eV": 0.31, "onset_of_direct_absorption_at_10_per_μm_eV": 5.68, "direct_absorption_at_589_nm_per_μm": 0, "efficiency_of_an_ideal_solar_cell_0.5_μm_thick_by_direct_absorption_percent": 0.0}, "structure": {"cell": {"a": 13.062, "b": 5.733, "c": 10.288, "beta": 91.55}, "sites": [["La", "2a", 0, 0, 0], ["La", "4i", 0.2925, 0, 0.1074], ["La", "4i", 0.3927, 0, 0.7646], ["Te", "4i", 0.0804, 0, 0.675], ["Cl", "2d", 0, 0.5, 0.5], ["Cl", "4i", 0.1647, 0, 0.3539], ["O", "4i", 0.2167, 0, 0.727], ["O", "8j", 0.0468, 0.2401, 0.7933], ["O", "8j", 0.147, 0.254, 0.058]], "relaxed_in": "r²SCAN", "starting_structure": "a guess, made by putting other elements into another crystal's structure, and relaxing or resizing it with learned potentials"}, "ground_state": {"method": "r²SCAN", "program": "dft", "energy_above_hull_meV_per_atom": 0, "magnetic_order": "none"}, "notes_on_the_results": {"notes": ["Every transition is moved up by 0.93 eV, which makes the least direct gap 4.97 eV, as in HSE06. The band gap in HSE06 is 4.87 eV, and without phonons nothing is absorbed between the two.", "The transition across r²SCAN's least direct gap, at the zone-boundary point k = (0.5, 0.5, −0.5), is weak: its Kane energy 2|p|²/m is 0.09 eV, as a mean over polarisations. The first transition at that point whose mean Kane energy is 1 eV or more lies 0.86 eV higher.", "Some polarisation reaches 1 per μm at 5.04 eV, and each has done so by 5.23 eV. But they don't all reach it at once until 5.46 eV.", "Up to 12 eV, the mean ε₂, smoothed by 0.1 eV, has a peak of 6.1 at 10.2 eV.", "The onsets share the error of HSE06's gap. In our tests on crystals other than halides to which it gave 4 to 6 eV, HSE06 missed 14 measured band gaps by 0.4 eV on average, nearly always too narrow, and 28 edges of absorption by as much, either way."]}, "run_times": {"this_property": ["HSE06 single point with band energies (20 atoms, 24 k-points, bands at 4 k-points): 40 s on 16 vCPUs (Intel Xeon).", "r²SCAN single point with independent-particle optics (20 atoms, 60 k-points, 219 bands, k·p interpolation between the k-points): 4.6 min on 4 vCPUs (Intel Xeon).", "r²SCAN single point with independent-particle optics (20 atoms, 60 k-points, 1 k-point for the optics, 100 empty bands): 74 s on 4 vCPUs (Intel Xeon).", "Together these used 34 vCPU-minutes."]}}